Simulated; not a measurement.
{"formula": "LuMn2O5", "space_group": "Pbam", "property": "relaxed structure and formation energy", "method": {"name": "r²SCAN+U (U = 1.7 eV on Mn)", "program": "dft", "known_error": "On oxides and halides with a U in our tests, it missed measured formation enthalpies by 0.03 eV per atom and volumes by 1% on average. Its competing phases and elements may have used any of our builds. Put on one zero, their energies agreed within 0.13 meV per atom in nine of ten, but about one magnetic run in fifty ended in another state."}, "notes": ["A learned potential took the relaxation's first steps, and DFT finished it. No distortion of lower symmetry was looked for, except any that an order of spins or orbitals brings, so the crystal may be unstable against one.", "The hull is built from a list of measured and predicted phases of these elements, in the same method. Most of those were relaxed by a learned potential and then loosely by DFT, which in a few left the potential's cell as it was.", "The energies of the metals with a U, and of O₂, F₂ and Cl₂, each have a shift that is fitted to measured formation enthalpies.", "A label such as Mn1 counts that element's sites, in the structure's order.", "The formation energy is relative to hcp Lu (ferromagnetic in r²SCAN, unlike the real metal; the moments lower that metal by about 25 meV per Lu atom), Mn's fitted energy and O₂'s fitted energy.", "Our list of phases has no other structure of this formula, so none was compared.", "Its gap is called direct or indirect in the zone of the magnetic cell, which is twice as large as the crystal's primitive cell and folds its bands.", "In our tests on oxides, the gap in r²SCAN with a U missed measured ones by 0.5 eV on average, and was about as often too wide as too narrow.", "r²SCAN+U can choose the wrong magnetic order, or give one to a crystal that really has none."], "caution": "Some of these results are doubtful; see the notes after them.", "structure": {"cell": {"a": 7.155, "b": 8.408, "c": 5.67}, "sites": [["Lu", "4g", 0.1357, 0.3299, 0], ["Mn", "4e", 0, 0, 0.2535], ["Mn", "4h", 0.0863, 0.652, 0.5], ["O", "4f", 0, 0.5, 0.2682], ["O", "4g", 0.1643, 0.0588, 0], ["O", "4h", 0.1501, 0.071, 0.5], ["O", "8i", 0.1102, 0.7942, 0.2397]], "relaxed_in": "r²SCAN+U (U = 1.7 eV on Mn)", "before_relaxation": {"source": "a measured one from the Crystallography Open Database", "space_group": "Pbam", "cell": {"a": 7.172, "b": 8.407, "c": 5.655}, "sites": [["Lu", "4g", 0.1363, 0.3302, 0], ["Mn", "4e", 0, 0, 0.2535], ["Mn", "4h", 0.0867, 0.6524, 0.5], ["O", "4f", 0, 0.5, 0.2724], ["O", "4g", 0.1608, 0.053, 0], ["O", "4h", 0.1459, 0.0691, 0.5], ["O", "8i", 0.1124, 0.7924, 0.2418]]}}, "values": {"formation_energy_eV_per_atom": -2.646, "energy_above_hull_meV_per_atom": 0, "band_gap_eV": 1.7, "gap_is_direct": false, "least_direct_gap_eV": 1.73, "density_g_per_cm3": 7.1, "volume_Å3_per_atom": 10.66, "magnetic_order": "antiferromagnetic", "kind_of_order_is_decided_in_this_method": true, "net_moment_μB_per_formula_unit": 0.0, "dimensions_of_bonding": 3, "is_polar": false, "nearest_neighbours_Å": {"Mn–O": 1.86, "Lu–O": 2.29}, "neighbours": {"Lu": "8 O at 2.29 to 2.46 Å", "Mn1": "6 O (2 at 1.86, 2 at 1.90 and 2 at 1.92 Å) [MnO₆ octahedron, angles 83 to 97°]", "Mn2": "5 O (2 at 1.91, 2 at 1.93 and 1 at 2.00 Å) [MnO₅ square pyramid]", "O1 and O2": "2 Mn at 1.92 to 1.93 Å (94 to 97° apart) and 2 Lu at 2.29 to 2.40 Å", "O3": "3 Mn (2 at 1.86 and 1 at 2.00 Å)", "O4": "2 Mn at 1.90 and 1.91 Å (120° apart) and 2 Lu at 2.29 and 2.46 Å"}, "shortest_distances_of_other_pairs_Å": {"Mn–Mn": 2.8, "Lu–Mn": 3.25, "Lu–Lu": 3.46}, "lowest_mixture_of_other_formulas": [{"formula": "Lu2Mn2O7", "space_group": "Fd-3m", "share_of_atoms": 0.688, "formation_energy_eV_per_atom": -2.889, "structure_is_from": "the Materials Project"}, {"formula": "Mn2O3", "space_group": "Pbca", "share_of_atoms": 0.312, "formation_energy_eV_per_atom": -2.018, "structure_is_from": "the Materials Project"}], "energy_above_that_mixture_meV_per_atom": -29}, "measured": ["Measured at an unlisted temperature: a = 7.172 Å, b = 8.407 Å and c = 5.655 Å (Ferroelectrics 280, 131, 2002; COD 1531552). The relaxed volume is the same. In the measured cell, the relaxed fractional coordinates put every atom within 0.06 Å of its measured place.", "Measured: density 7.05 g/cm³ (X-ray).", "Measured: volume 10.65 Å³/atom (diffraction)."], "notes_on_the_results": {"notes": ["Through its 8 O, Lu shares edges with 3 Lu and 6 Mn, and corners with 2 Lu and 4 Mn. Through its 6 O, Mn1 shares edges with 4 Lu and 2 Mn, and corners with 4 Mn (Mn–O–Mn 120 to 131°). Through its 5 O, Mn2 shares edges with 2 Lu and 1 Mn, and corners with 4 Lu and 4 Mn (Mn–O–Mn 120 to 131°).", "The relaxed crystal is itself among the listed phases, one from the Materials Project, and the Materials Project or the COD lists a sample in its space group.", "Occupations of the d shells' natural orbitals, out of 1 for each spin, with U = 1.7 eV on Mn: Mn1, majority 0.99 × 3, 0.51, 0.48 and minority 0.33, 0.31, 0.13, 0.12, 0.11; Mn2, majority 1.00, 0.99 × 2, 0.96, 0.46 and minority 0.26, 0.14, 0.09, 0.07 × 2.", "The electrons with a U may settle in several states, and this is the lowest that a search found in this cell."]}, "run_times": {"relaxation_and_ground_state": ["The learned potential PET-OMat, first guess at the structure, which DFT may not use (32 atoms): 17 s on 4 vCPUs (AMD EPYC).", "r²SCAN+U single point, 10 runs (32 atoms, spin-polarised): from 23 s (24 k-points) to 37 s (24 k-points, light settings) on 4 vCPUs (AMD EPYC), summing to 4.8 min.", "r²SCAN+U single point, 44 runs (spin-polarised): from 10 s (32 atoms, 24 k-points, light settings) to 88 s (64 atoms, 64 k-points) on 16 vCPUs (AMD EPYC), summing to 16 min.", "r²SCAN+U search for the lowest filling of the orbitals, 2 runs (spin-polarised, light settings): 87 s (64 atoms, 6 k-points) and 98 s (32 atoms, 8 k-points) on 4 vCPUs (AMD EPYC).", "r²SCAN+U relaxation, 4 runs (spin-polarised): from 24 s (32 atoms, 24 k-points, 5 steps) to 53 s (64 atoms, 12 k-points, 5 steps) on 16 vCPUs (AMD EPYC), summing to 2.4 min.", "r²SCAN+U single point with band energies, 3 runs (64 atoms, 64 k-points, spin-polarised): from 2.3 min (bands at 36 k-points) to 2.6 min (bands at 30 k-points) on 16 vCPUs (AMD EPYC), summing to 7.3 min.", "Together these used 7.3 vCPU-hours."]}}